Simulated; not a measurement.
{"formula": "SrAg3Ti4O12", "space_group": "Im-3", "property": "electric field gradients and quadrupole couplings", "method": {"name": "r²SCAN", "program": "dft", "known_error": "In our tests on 74 crystals, none a known magnet or with a U, 83 quadrupole couplings lay typically 10% from the measured ones, but small ones can be far off, and in four salts with nearly degenerate d orbitals Fe's Mössbauer splittings were mostly 1.6 to 3 times too large."}, "notes": ["The gradients are for atoms at rest. Vzz is the tensor's principal value of largest size. A coupling is the size of eQVzz/h, for the isotope's tabulated quadrupole moment Q (Stone, IAEA, INDC(NDS)-0833, 2021).", "The gradients are those of the magnetic state, whose order, uneven filling of the orbitals or slight distortion can give a site a gradient or an asymmetry that the structure's symmetry forbids. Where it makes a site's atoms differ, the largest is given. An NQR line leaves out the hyperfine field of that order, which would split it.", "The remaining notes are on the crystal's structure and ground state.", "r²SCAN can choose the wrong magnetic order, or give one to a crystal that really has none."], "caution": "Some of these results are doubtful; see the notes after them.", "values": {"sites": {"Ag": {"Vzz_1e21_V_per_m2": -3.4, "asymmetry": 0.3}, "Sr": {"Vzz_1e21_V_per_m2": 0.0}, "Ti": {"Vzz_1e21_V_per_m2": -1.05, "asymmetry": 0.0, "Vzz_axis": "along ⟨111⟩", "isotope": "49Ti", "quadrupole_coupling_size_MHz": 6.29, "highest_NQR_line_MHz": 1.35}, "O": {"Vzz_1e21_V_per_m2": 4.48, "asymmetry": 0.89, "isotope": "17O", "quadrupole_coupling_size_MHz": 2.77, "highest_NQR_line_MHz": 0.746}}}, "structure": {"cell": {"a": 7.615}, "sites": [["Ag", "6b", 0, 0.5, 0.5], ["Sr", "2a", 0, 0, 0], ["Ti", "8c", 0.25, 0.25, 0.25], ["O", "24g", 0, 0.1943, 0.2906]], "relaxed_in": "r²SCAN", "starting_structure": "a calculated one from the Open Quantum Materials Database"}, "ground_state": {"method": "r²SCAN", "program": "dft", "energy_above_hull_meV_per_atom": 26, "magnetic_order": "antiferromagnetic"}, "notes_on_the_results": {"notes": ["Among the atoms of Ti, Vzz lies along 4 different directions.", "Where the asymmetry is near 1, Vzz's sign and axis say little.", "The remaining notes are on the crystal's structure and ground state.", "Without a U, the gap in r²SCAN of a compound with moments on an open d shell can be several times too narrow."]}, "run_times": {"this_property": ["r²SCAN single point with electric field gradients (40 atoms, 256 k-points, spin-polarised): 18 s on 16 vCPUs (AMD EPYC)."]}}